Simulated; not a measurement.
{"formula": "RbPbRhF6", "space_group": "Imma", "property": "Bader charges", "method": {"name": "r²SCAN, with Bader's analysis of the density", "program": "our DFT code", "known_error": "In our tests on over 100 crystals, our DFT code's and VASP's mean charges of an element differed by 0.01 e in the median, and by about 0.3 e at most, in perchlorates, where our DFT code's match a calculation with all the electrons."}, "notes": ["Sites are numbered by element in the order of the structure's list, and are given only where an element's atoms differ by 0.05 e or more.", "A Bader charge is not an oxidation state: in a salt it's usually smaller, and in an alloy it also counts how the atoms share the space.", "Our own script averages the atoms' charges, and gives any maximum of the density on a bond between two like atoms of a non-metal or metalloid to those atoms.", "The values leave out spin–orbit coupling.", "The remaining notes are on the crystal's structure and ground state.", "In our tests on compounds of Rh, Ir, Pd, Pt or Au with oxygen or a halogen, the gap in r²SCAN was typically 30 to 50% narrower than HSE06's, which may itself be too wide."], "structure": {"cell": {"a": 7.423, "b": 8.084, "c": 10.387}, "sites": [["Rb", "4e", 0, 0.25, 0.594], ["Pb", "4a", 0, 0, 0], ["Rh", "4c", 0.25, 0.25, 0.25], ["F", "4e", 0, 0.25, 0.1813], ["F", "4e", 0, 0.25, 0.8746], ["F", "16j", 0.2098, 0.0779, 0.3818]], "relaxed_in": "r²SCAN", "starting_structure": "a calculated one from the Alexandria database"}, "values": {"mean_charges_e": {"Rb": 0.93, "Pb": 1.62, "Rh": 1.67, "F": -0.7}, "charges_of_unlike_sites_e": {"F1": -0.64, "F2": -0.81, "F3": -0.69}, "mean_basin_volumes_Å3": {"Rb": 27.8, "Pb": 21.1, "Rh": 12.2, "F": 15.4}}, "ground_state": {"method": "r²SCAN", "program": "our DFT code", "energy_above_hull_meV_per_atom": 33, "magnetic_order": "none"}, "run_times": {"this_property": ["Our DFT code, r²SCAN single point with Bader charges (18 atoms, 5×5×5 k-mesh): 51 s on 4 vCPUs (Intel Xeon)."]}}